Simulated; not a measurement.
{"material": "amorphous SiO₂/largely crystalline HfO₂ with an oxide layer of Tc, at 10.9×10¹⁴ cations/cm²", "family": "thinner and thicker dipole layers between amorphous silica and largely crystalline hafnia", "design": {"dopant": "Tc", "codopant": null, "share": 50, "cations": 12}, "added_cations_1e14_per_cm2": {"Tc": 10.88}, "method": "Learned potentials made this structure. NEP89 quenched the two films, and PET-MAD relaxed them, and then, with every mass set to 25 u, melted the middle of the stack at 5000 K, held it at 3200 K for 4.5 ps, cooled it to 1400 K in 9 ps and then to 100 K, and relaxed it. r²SCAN at 500 eV (PAW, Γ point, dipole correction) then relaxed it for up to 12 steps, towards 0.12 eV/Å. Atoms tagged 0 stayed where the potentials put them, and those tagged 2 moved as one body. The undoped stacks' and crystalline oxides' values were calculated beforehand in the DFT code, with the same PAW files. A threshold shift is the vacuum step of a blank, which is the same stack with a layer of HfO₂, less this stack's. In trials with Tc alone, at eight cations a cell, no chain of bonds joined the silica to the hafnia in 8 of 11 cells. The shift of such a cell is that of two separate faces with the oxide between them, and not of a bonded gate stack. The blank's layer has as many cations as this one. What HSE06 adds to the blank is taken from a blank with eight. No cell was tested for whether bonds still join the silica to the hafnia.", "check_against_measurements": "At this dose the method failed its check. With La, Al and Y, mean shifts from the blank were 0.37 V off, where predicting no shift gives 0.29, though the three came out in the measured order. From the stack with no layer, which wasn't the check's zero, they were 0.20 V off. The measured values were interpolated or scaled from other doses, and the other elements and quantities are unchecked at this one. No measured shift was compared for Tc.", "limits": "There is no silicon channel, gate metal or fixed charge, and the layer was put at the interface by hand. The potentials have no explicit long-range electrostatics. PET-MAD's energies favour large dipoles more than r²SCAN's do, so it probably exaggerates differences between layers. The slab's free faces can set its gap. The melt's height is fixed by an assumed volume for each oxide, which the added thickness mostly repeats.", "note": "This is one small glass. Its step scatters from glass to glass by 0.6 to 1.2 V, depending on the layer, so only the mean of many is a prediction. A state's shares are as the DFT code divides it among the atoms, and another division would give other shares.", "zero_of_the_shifts": "The blank only adds HfO₂ to HfO₂, which should shift nothing, yet its vacuum step lies 0.41 ± 0.05 V from that of the stack with no layer, for an unknown cause. So the zero of these shifts is unsure by about that much, and those from the blank were mostly more negative than the measured ones.", "left_out_of_the_mean_because": "the gap was under 0.2 eV", "r2SCAN": {"vacuum_step_hafnia_less_silica_eV": 0.989, "slab_gap_eV": 0.036, "highest_filled_state_shares": {"Si": 0.0, "O": 0.96, "Hf": 0.04, "Tc": 0.0}, "lowest_empty_state_shares": {"Si": 0.01, "O": 0.49, "Hf": 0.0, "Tc": 0.5}, "threshold_shift_V": -2.418, "largest_force_left_eV_per_angstrom": 3.152, "dopants": {"Tc": {"effective_coordination_number": 3.74, "oxygen_bond_angstrom": 1.711, "share_of_its_oxygens_on_Si": 0.05, "share_of_its_oxygens_on_Hf": 0.18}}, "Si_O_Si_bridges": 47, "oxygens_on_one_Si": 2, "O_O_bonds": 0}, "structure_from_the_learned_potentials": {"cell_angstrom": [10.5, 10.5, 35.0], "elements": "Si Si O O O Si O Si Si O O Si O O Si O O O O O O Si O O Si Si Si Si O O O Si O O O O Si O Si O O O O O Si O O O Si O O Si O Si O O Si O O O Si O Si O O O O O Si O Si O O O O Hf O Hf O Hf O O Hf O Hf Hf O O Hf O O O Hf O Hf O Hf O O O Hf O Hf O Hf Hf O Hf O O O O O O O O O O O O Hf O O O O Hf Hf O O Hf O O O Hf Hf Hf O Hf O O Hf O O O O Tc O Tc Tc O Tc O Tc O O O O O O O Tc O O O O O Tc O O O O Tc O O O O O O Tc O O O Tc O O O O O O O Tc O O O O Tc O O", "tags": "011011000100011110110110101111011001110111111100100100111010000011000100212111112222122221121212211111221112212111212121221212121222212221112211111111111111111111111111111111111111111111111111111111", "positions_angstrom": [[5.265, 9.789, 6.083], [7.53, 5.786, 9.085], [1.366, 6.046, 13.449], [4.364, 3.748, 6.488], [8.654, 5.426, 10.221], [1.772, 4.5, 13.694], [2.082, 4.79, 7.138], [4.171, 7.804, 8.096], [0.012, 1.104, 6.81], [3.779, 9.732, 11.751], [4.382, 6.175, 7.816], [0.307, 8.926, 5.818], [2.952, 1.602, 7.293], [10.41, 9.951, 14.052], [9.136, 8.372, 11.239], [8.235, 3.656, 13.0], [6.66, 5.489, 12.136], [5.263, 8.869, 7.46], [9.994, 3.341, 11.019], [9.628, 1.536, 12.867], [6.665, 4.502, 8.608], [3.793, 8.207, 11.226], [1.793, 2.931, 9.031], [0.81, 10.486, 5.921], [10.372, 0.168, 12.588], [8.231, 9.89, 6.055], [1.09, 6.701, 11.992], [6.48, 6.932, 11.465], [2.98, 4.211, 12.66], [1.371, 0.334, 12.042], [0.596, 0.721, 8.308], [6.859, 3.89, 12.194], [0.421, 3.658, 13.452], [3.448, 6.298, 5.447], [4.139, 8.991, 5.157], [7.687, 7.952, 11.816], [2.846, 0.49, 11.406], [6.924, 3.11, 10.735], [2.056, 1.378, 8.626], [2.382, 7.545, 11.591], [9.32, 8.182, 9.65], [9.403, 9.924, 11.55], [6.494, 6.784, 9.841], [5.492, 3.315, 12.872], [10.105, 4.71, 10.176], [3.56, 1.809, 11.949], [1.498, 8.148, 5.027], [10.365, 4.466, 8.614], [9.693, 3.089, 12.587], [6.758, 9.815, 5.396], [2.825, 8.132, 7.238], [5.836, 3.44, 9.546], [8.307, 6.558, 7.908], [2.994, 7.885, 5.63], [3.966, 8.13, 9.634], [2.763, 0.547, 9.788], [4.126, 3.312, 11.975], [8.932, 0.849, 6.447], [10.264, 7.598, 12.104], [9.318, 9.075, 5.129], [3.603, 5.219, 6.708], [0.397, 2.699, 6.699], [4.455, 2.186, 7.094], [5.073, 0.924, 6.257], [4.523, 3.86, 10.467], [0.784, 5.597, 10.841], [5.297, 2.321, 8.493], [10.45, 8.149, 7.236], [1.056, 3.74, 7.808], [5.051, 7.499, 11.93], [9.045, 8.014, 8.066], [8.076, 9.159, 7.488], [2.059, 5.608, 29.913], [9.623, 2.398, 19.709], [9.055, 5.608, 29.91], [9.041, 8.499, 24.706], [2.328, 7.114, 22.754], [3.81, 5.776, 25.888], [10.123, 0.679, 21.669], [7.3, 0.701, 25.845], [9.048, 2.798, 29.969], [2.054, 0.357, 29.919], [0.306, 1.649, 29.547], [0.31, 0.396, 27.964], [9.036, 3.273, 24.64], [9.061, 9.487, 28.45], [9.06, 0.359, 29.921], [0.305, 3.122, 28.161], [3.807, 6.897, 29.545], [7.278, 2.086, 24.28], [7.335, 9.834, 24.365], [5.556, 8.047, 29.972], [7.32, 5.921, 25.845], [5.552, 0.357, 29.906], [1.858, 8.646, 24.381], [7.315, 0.39, 27.963], [2.058, 4.235, 28.442], [9.064, 4.514, 26.309], [9.059, 3.111, 22.332], [2.001, 9.74, 26.221], [5.556, 3.215, 24.636], [5.539, 1.747, 26.115], [9.052, 4.233, 28.444], [7.293, 5.644, 27.963], [0.34, 5.916, 25.802], [3.813, 0.566, 25.778], [2.087, 1.763, 26.003], [5.55, 4.237, 28.446], [2.059, 2.8, 29.97], [2.27, 7.029, 25.648], [2.057, 8.05, 29.971], [3.83, 9.464, 24.385], [2.668, 6.883, 16.02], [3.878, 1.986, 24.287], [7.311, 8.368, 28.16], [9.017, 1.822, 26.122], [5.552, 5.605, 29.924], [9.048, 9.774, 26.334], [3.795, 0.388, 27.958], [0.282, 4.564, 24.364], [5.558, 9.479, 28.442], [5.549, 2.798, 29.97], [5.428, 7.031, 25.918], [3.808, 8.364, 28.153], [7.383, 7.336, 24.37], [3.802, 1.648, 29.539], [2.055, 3.18, 24.5], [3.804, 3.112, 28.145], [5.576, 4.467, 26.309], [7.306, 6.897, 29.547], [0.31, 8.368, 28.15], [0.311, 5.645, 27.958], [7.299, 3.118, 28.151], [0.279, 0.71, 25.85], [0.31, 6.901, 29.541], [2.058, 9.486, 28.444], [3.811, 5.641, 27.962], [5.72, 8.555, 24.536], [0.197, 9.87, 24.348], [0.21, 7.375, 24.338], [7.302, 1.651, 29.541], [9.062, 8.047, 29.973], [7.33, 4.577, 24.391], [2.024, 1.902, 22.468], [8.22, 0.791, 15.129], [9.398, 9.288, 15.44], [1.863, 0.641, 20.042], [1.492, 5.937, 21.786], [1.171, 7.072, 16.764], [10.262, 6.139, 21.856], [8.506, 2.255, 20.945], [4.011, 9.317, 17.062], [8.983, 7.629, 20.874], [4.943, 1.118, 21.78], [7.234, 6.195, 21.702], [2.21, 3.361, 18.036], [2.772, 9.492, 14.59], [7.703, 8.368, 20.057], [7.629, 0.578, 21.094], [1.922, 9.597, 22.365], [7.948, 5.616, 18.228], [6.313, 5.705, 18.604], [6.775, 0.931, 17.482], [4.982, 6.736, 23.357], [5.591, 9.731, 26.274], [10.348, 8.359, 20.242], [5.924, 10.397, 21.198], [7.183, 3.126, 20.398], [2.226, 4.159, 15.214], [3.764, 4.474, 24.414], [2.569, 1.459, 16.119], [6.738, 1.302, 15.848], [5.541, 4.028, 22.501], [5.787, 9.057, 22.283], [9.075, 7.028, 26.169], [8.902, 8.332, 22.452], [9.55, 9.952, 16.965], [5.331, 9.976, 19.695], [1.345, 0.572, 21.637], [10.439, 7.792, 15.577], [1.92, 6.126, 20.179], [1.324, 8.152, 18.033], [1.75, 2.885, 16.5], [0.605, 5.573, 17.307], [5.112, 8.095, 14.872], [5.322, 0.439, 15.068], [0.104, 2.563, 16.466], [2.028, 4.489, 26.303], [4.661, 5.964, 20.762], [8.311, 4.053, 17.717], [5.636, 5.715, 22.097], [8.946, 6.034, 19.691], [8.279, 6.725, 16.991], [0.238, 2.109, 24.35], [6.537, 2.946, 15.644], [4.247, 9.427, 15.407], [1.985, 4.382, 22.296], [7.878, 8.713, 15.063]]}, "structure_after_r2SCAN": {"cell_angstrom": [10.5, 10.5, 35.0], "elements": "Si Si O O O Si O Si Si O O Si O O Si O O O O O O Si O O Si Si Si Si O O O Si O O O O Si O Si O O O O O Si O O O Si O O Si O Si O O Si O O O Si O Si O O O O O Si O Si O O O O Hf O Hf O Hf O O Hf O Hf Hf O O Hf O O O Hf O Hf O Hf O O O Hf O Hf O Hf Hf O Hf O O O O O O O O O O O O Hf O O O O Hf Hf O O Hf O O O Hf Hf Hf O Hf O O Hf O O O O Tc O Tc Tc O Tc O Tc O O O O O O O Tc O O O O O Tc O O O O Tc O O O O O O Tc O O O Tc O O O O O O O Tc O O O O Tc O O", "tags": "011011000100011110110110101111011001110111111100100100111010000011000100212111112222122221121212211111221112212111212121221212121222212221112211111111111111111111111111111111111111111111111111111111", "positions_angstrom": [[5.265, 9.789, 6.083], [7.536, 5.782, 9.09], [1.452, 6.071, 13.417], [4.364, 3.748, 6.488], [8.658, 5.41, 10.215], [1.733, 4.496, 13.629], [2.082, 4.79, 7.138], [4.171, 7.804, 8.096], [0.012, 1.104, 6.81], [3.818, 9.709, 11.732], [4.382, 6.175, 7.816], [0.307, 8.926, 5.818], [2.952, 1.602, 7.293], [10.62, 9.88, 14.075], [9.153, 8.398, 11.248], [8.15, 3.539, 13.02], [6.777, 5.537, 12.155], [5.263, 8.869, 7.46], [9.96, 3.322, 11.056], [9.736, 1.526, 12.964], [6.665, 4.502, 8.608], [3.792, 8.186, 11.221], [1.792, 2.93, 9.031], [0.81, 10.486, 5.921], [10.483, 0.166, 12.646], [8.231, 9.89, 6.055], [1.09, 6.69, 11.966], [6.499, 6.959, 11.469], [2.783, 4.082, 12.476], [1.461, 0.399, 12.07], [0.596, 0.721, 8.308], [6.812, 3.923, 12.213], [0.291, 3.789, 13.512], [3.448, 6.298, 5.447], [4.139, 8.991, 5.157], [7.67, 8.034, 11.789], [2.916, 0.481, 11.38], [6.853, 3.129, 10.758], [2.056, 1.378, 8.626], [2.339, 7.577, 11.515], [9.322, 8.212, 9.652], [9.51, 9.92, 11.607], [6.504, 6.777, 9.849], [5.379, 3.493, 12.852], [10.1, 4.678, 10.188], [3.721, 1.777, 11.831], [1.498, 8.148, 5.027], [10.365, 4.466, 8.614], [9.651, 3.074, 12.632], [6.758, 9.815, 5.396], [2.825, 8.132, 7.238], [5.811, 3.46, 9.537], [8.307, 6.558, 7.908], [2.994, 7.885, 5.63], [3.998, 8.121, 9.633], [2.762, 0.521, 9.767], [4.075, 3.339, 11.891], [8.932, 0.849, 6.447], [10.228, 7.534, 12.095], [9.318, 9.075, 5.129], [3.603, 5.219, 6.708], [0.397, 2.699, 6.699], [4.455, 2.186, 7.094], [5.073, 0.924, 6.257], [4.48, 3.927, 10.4], [0.785, 5.562, 10.84], [5.297, 2.321, 8.493], [10.45, 8.149, 7.236], [1.056, 3.74, 7.808], [5.033, 7.445, 11.938], [9.045, 8.014, 8.066], [8.076, 9.159, 7.488], [1.499, 5.117, 30.343], [9.343, 1.964, 20.154], [8.495, 5.117, 30.34], [8.496, 8.034, 25.151], [1.926, 6.413, 23.415], [3.226, 5.279, 26.33], [9.487, 0.116, 22.041], [6.75, 0.224, 26.276], [8.488, 2.307, 30.399], [1.494, -0.134, 30.349], [-0.254, 1.158, 29.977], [-0.25, -0.095, 28.394], [8.48, 2.8, 25.083], [8.501, 8.996, 28.88], [8.5, -0.132, 30.351], [-0.255, 2.631, 28.591], [3.247, 6.406, 29.976], [6.73, 1.626, 24.722], [6.807, 9.38, 24.772], [4.996, 7.556, 30.403], [6.74, 5.456, 26.257], [4.992, -0.134, 30.336], [1.312, 8.134, 24.873], [6.754, -0.101, 28.393], [1.498, 3.744, 28.872], [8.498, 4.038, 26.731], [8.57, 2.59, 22.742], [1.46, 9.253, 26.656], [4.99, 2.737, 25.063], [4.979, 1.266, 26.539], [8.492, 3.742, 28.874], [6.733, 5.153, 28.394], [-0.245, 5.442, 26.24], [3.261, 0.072, 26.202], [1.544, 1.269, 26.464], [4.99, 3.746, 28.876], [1.499, 2.308, 30.4], [1.668, 6.544, 26.17], [1.497, 7.559, 30.402], [3.253, 8.966, 24.765], [2.562, 6.708, 16.472], [3.308, 1.515, 24.721], [6.751, 7.877, 28.591], [8.473, 1.347, 26.544], [4.992, 5.114, 30.354], [8.497, 9.303, 26.762], [3.235, -0.103, 28.388], [-0.284, 4.111, 24.779], [4.997, 8.988, 28.872], [4.989, 2.307, 30.4], [4.792, 6.533, 26.124], [3.248, 7.873, 28.583], [6.842, 6.887, 24.79], [3.242, 1.157, 29.97], [1.519, 2.707, 24.991], [3.244, 2.621, 28.575], [5.014, 4.003, 26.737], [6.746, 6.406, 29.978], [-0.25, 7.877, 28.581], [-0.249, 5.154, 28.389], [6.739, 2.627, 28.581], [-0.267, 0.236, 26.287], [-0.25, 6.41, 29.972], [1.498, 8.994, 28.874], [3.251, 5.15, 28.392], [5.184, 8.116, 24.865], [-0.324, 9.402, 24.784], [-0.346, 6.891, 24.766], [6.742, 1.16, 29.972], [8.502, 7.556, 30.403], [6.78, 4.127, 24.804], [1.469, 1.091, 22.901], [8.467, 0.613, 15.284], [9.759, 9.089, 15.511], [1.265, -0.092, 20.456], [1.134, 5.356, 22.31], [1.029, 6.59, 17.169], [9.92, 5.681, 22.19], [8.175, 1.724, 21.321], [3.924, 9.133, 17.272], [8.468, 7.005, 21.362], [4.426, 0.777, 22.012], [7.258, 5.376, 22.219], [3.199, 3.422, 17.805], [3.193, 9.122, 14.608], [7.059, 7.478, 20.562], [7.117, 0.066, 21.375], [1.196, 8.815, 22.723], [8.341, 5.368, 18.134], [6.734, 5.692, 18.019], [7.085, 0.907, 17.674], [4.763, 6.217, 23.312], [5.038, 9.23, 26.653], [9.672, 7.811, 20.512], [5.391, 10.013, 21.508], [6.849, 2.548, 20.698], [2.354, 4.144, 15.076], [3.24, 4.025, 24.811], [3.562, 1.645, 15.771], [6.979, 1.037, 16.013], [5.142, 3.419, 22.895], [5.251, 8.748, 22.682], [8.501, 6.554, 26.596], [8.428, 7.865, 22.848], [9.89, 9.792, 17.016], [4.847, 9.493, 20.015], [0.72, -0.152, 22.041], [10.837, 7.682, 15.633], [1.791, 5.57, 20.794], [1.122, 7.401, 18.628], [2.527, 2.829, 16.4], [0.788, 4.935, 17.436], [5.279, 7.514, 15.493], [5.743, -0.153, 15.342], [1.052, 2.082, 16.724], [1.469, 3.977, 26.714], [4.92, 5.161, 20.795], [8.618, 3.811, 17.547], [5.545, 5.021, 22.339], [8.683, 5.405, 19.902], [9.293, 6.576, 17.285], [-0.285, 1.654, 24.784], [6.572, 2.601, 15.569], [4.488, 8.986, 15.691], [1.443, 3.738, 22.776], [8.232, 8.472, 15.202]]}, "run_times": ["melt and quench of 2 cells with the learned potential PET-MAD, 64 runs (198 atoms): 2,517 to 8,341 s each on 4 vCPUs (AMD EPYC, Intel Xeon).", "r²SCAN relaxation, 91 runs (198 atoms): 390 to 1,770 s each on 16 vCPUs (AMD EPYC, Intel Xeon).", "HSE06 single point (198 atoms): 1,706 s on 16 vCPUs (AMD EPYC).", "r²SCAN relaxation, 2 runs (198 atoms): 1,779 to 1,845 s each on 16 vCPUs (AMD EPYC, Intel Xeon)."]}